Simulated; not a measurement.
{"formula": "Mg2ZnTe3", "space_group": "Cc", "property": "point defect", "of": {"defect": "Al on Mg's site", "site": ["Mg", "4a", 0, 0.0841, 0]}, "method": {"name": "r²SCAN+rVV10 supercell at one k-point, searched from several starting structures in PBEsol, corrected for its size, and set against HSE06's band edges", "program": "VASP 6.6.1, with our DFT code for the band edges and the permittivity, and pydefect 0.10.1 for the correction", "known_error": "Twenty donors' levels were 0.15 eV from measured ones on average, but the seven deeper than 0.1 eV were 0.4 off and the worst 1.4; formation energies were 0.5 eV off for Schottky and Frenkel pairs, nearly all in halides, and a like calculation of neutral oxygen vacancies was 0.8 eV off."}, "notes": ["The remaining notes are on the crystal's structure and ground state.", "The gap in r²SCAN+rVV10 is typically 20 to 30% too narrow, by our tests.", "With spin–orbit coupling a gap in r²SCAN+rVV10 is usually too narrow, so it needn't be nearer the real one than the gap without."], "caution": "Some of these results are doubtful; see the notes after them.", "structure": {"cell": {"a": 7.737, "b": 13.444, "c": 7.714, "beta": 109.17}, "sites": [["Mg", "4a", 0, 0.0841, 0], ["Mg", "4a", 0.0006, 0.253, 0.5006], ["Zn", "4a", 0.0012, 0.4199, 0.0014], ["Te", "4a", 0.3633, 0.4159, 0.1189], ["Te", "4a", 0.3799, 0.2421, 0.6199], ["Te", "4a", 0.3824, 0.077, 0.1364]], "relaxed_in": "r²SCAN+rVV10", "starting_structure": "a calculated one from the Alexandria database"}, "values": {"host_band_gap_eV": 2.93, "stable_charges": null, "transition_levels": [{"charges": "+1/0", "above_valence_band_eV": null, "below_conduction_band_eV": null}, {"charges": "0/-1", "above_valence_band_eV": null, "below_conduction_band_eV": null}], "formation_energy_with_fermi_level_at_valence_band_top_eV": {"+1": -1.27, "0": null, "-1": 3.73}, "formation_energy_with_fermi_level_in_mid_gap_eV": null, "growth_for_these_energies": {"favours_the_defect": "most", "chemical_potentials_from_elements_at_0_K_eV": {"Al": 0.0, "Mg": -1.13}, "in_equilibrium_with": ["the phases into which the crystal would decompose, in its place", "elemental Al", "solid MgTe from the Materials Project", "solid ZnTe from the Materials Project", "solid ZnAl₂Te₄ from the Materials Project"]}, "unpaired_electrons": {"+1": 0, "0": 1, "-1": 0}}, "ground_state": {"method": "r²SCAN+rVV10", "program": "our DFT code", "energy_above_hull_meV_per_atom": 14, "magnetic_order": "none"}, "notes_on_the_results": {"notes": ["Charges from +1 to −1 were calculated, in a supercell of 48 atoms whose images lie 11.8 Å apart. There, at one mean-value k-point, away from Γ, VASP relaxed 13 defect structures with PBEsol, and then, with r²SCAN+rVV10, the best at each charge that the defect held. A relaxation stops, often at its first step in the second functional, once it is predicted to gain under 4 meV more in the first or 8 meV in the second, and that gain is counted. One that runs out of steps may have up to 50 meV left. The size correction (after Kumagai and Oba) uses a static permittivity of 8.2. Of two sites it is on the one that is lowest at a charge of +1, by 0.00 eV in PBEsol. Its other charges were started only there, and on another site its levels may differ.", "Aligned by the mean electrostatic potential, HSE06's valence-band top lies 0.27 eV below r²SCAN+rVV10's, and its conduction-band bottom 0.06 eV above r²SCAN+rVV10's, whose gap is 2.59 eV with the supercell's settings. These values leave out spin–orbit coupling, which narrows the ground state's gap by 0.25 eV. Unless it is said below, a deep level stays put while those edges move, so its depth changes by that edge's shift.", "At a charge of +1, it has 4 Te at 2.66 Å, where Mg had 4 Te at 2.78 Å. At a charge of −1, it has 3 Te at 2.76 to 2.86 Å and 2 Mg at 2.99 Å, where Mg had 4 Te at 2.78 Å (of which 1 Te is now 4.20 Å away), and lies 1.8 Å off the site. At a charge of 0 the defect has the localised electron. 29% of its orbital is on one Al, with 45% in all on four Te nearby. The Al's 4 bonds to Te, of 2.66 Å, lengthen by between 0.11 and 0.15 Å.", "These energies put the crystal 14 meV per atom above its competing phases of other formulas, which is within the functional's error, so it is taken as level with them, which narrows the chemical potentials' range or fixes them.", "The following capture's numbers are only for information, and aren't settled, since the energy of one of its two charges isn't. At a charge of 0 the defect can capture a hole from the valence-band top, which frees 2.46 eV. The atoms then move, by 5.2 amu^½ Å in mass-weighted distance, and give 0.43 eV to phonons, so the emission peaks at 2.03 eV. Of that relaxation, 0.08 eV is the correction for the cell's size, mostly for the ions' polarisation beyond it. The motion and its forces are only those within the cell. By the forces that set off that motion, the phonons' mean energy is 17 meV, and so the Huang–Rhys factor is 25. That makes the band 0.20 eV wide at half its height in the cold, and 0.36 eV at 300 K. The two states' parabolas cross 2.4 eV up, which is the classical barrier to capture without light. Any error in HSE06's gap passes into these energies.", "At a charge of 0 the electron is loosely trapped. In our tests such ones came out up to 1.1 eV deeper than in HSE06, so that charge's energy and levels aren't settled. That charge may be the lowest in mid-gap, so the energy there isn't settled.", "These numbers aren't settled, and are only for information. The charges that came out stable are +1, 0 and −1. With the Fermi level at the valence-band top, the formation energy came out at 1.19 eV at a charge of 0. A localised carrier's energy is from an orbital of the distorted cell without it, and moves with its band edge from r²SCAN to HSE06. Counted from the valence-band top, the runs put the level (+1/0) at 2.46 eV and the level (0/−1) at 2.54 eV. In mid-gap the formation energy came out at 0.19 eV.", "With the Fermi level less than 1.27 eV above the valence-band top its energy is below zero, so it would form until it had pushed the Fermi level back.", "Only the nearest neighbours are listed, so longer bonds may be left out. HSE06 often makes so wide a gap too narrow, by a few tenths of an eV or, in the widest, by over 2 eV, so levels may lie further from one edge or both than is given, and one just inside the true gap may be missed. The edges' error also passes into the formation energies of charged states, and of those with a shallow or localised carrier."]}, "run_times": {"this_property": ["Our DFT code, r²SCAN single point, 2 runs (12 atoms): 28 s (3×3×3 k-mesh) and 40 s (5×5×5 k-mesh) on 4 vCPUs.", "Our DFT code, r²SCAN single point with band energies, 3 runs (12 atoms): from 17 s (4×4×4 k-mesh, bands at 4 k-points) to 2.6 min (3×3×3 k-mesh, bands at 80 k-points) on 4 vCPUs, summing to 3.2 min.", "Our DFT code, HSE06 single point with band energies (12 atoms, 3×3×3 k-mesh, bands at 3 k-points): 75 s on 16 vCPUs (AMD EPYC).", "Our DFT code, r²SCAN DFPT Γ-point phonons, permittivity and Born charges with their ground state (12 atoms, 36 k-points, further k-points of its own for the field's response): 8.8 min on 4 vCPUs (Intel Xeon Platinum 8259CL).", "pydefect, finite-size charge corrections, 17 runs: 2 to 4 s each on 4 vCPUs (AMD EPYC), summing to 50 s.", "Its runs, timed or not, include those on the perfect crystal, and any on an element, but not those behind its hull of competing phases."]}}